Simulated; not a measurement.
{"formula": "YScRh2Ga4", "space_group": "Amm2", "property": "electric field gradients and quadrupole couplings", "method": {"name": "r²SCAN", "program": "dft", "known_error": "In our tests on 74 crystals, 83 quadrupole couplings of various elements lay typically 10% from the measured ones, and within 25% four times in five, though small ones can be far off."}, "notes": ["The gradients are for atoms at rest. Vzz is the tensor's principal value of largest size. A coupling is the size of eQVzz/h, for the isotope's tabulated quadrupole moment Q (Stone, IAEA, INDC(NDS)-0833, 2021). A site's number counts its element's sites in the structure's order."], "caution": "Some of these results are doubtful; see the notes after them.", "structure": {"cell": {"a": 6.597, "b": 4.271, "c": 9.811}, "sites": [["Y", "2a", 0, 0, 0], ["Sc", "2b", 0.5, 0, 0.1629], ["Rh", "2a", 0, 0, 0.2837], ["Rh", "2b", 0.5, 0, 0.8786], ["Ga", "4c", 0.2017, 0, 0.713], ["Ga", "4c", 0.3079, 0, 0.4451]], "relaxed_in": "r²SCAN", "starting_structure": "a calculated one from the Open Quantum Materials Database"}, "values": {"sites": {"Y": {"Vzz_1e21_V_per_m2": -5.66, "asymmetry": 0.82}, "Sc": {"Vzz_1e21_V_per_m2": -2.78, "asymmetry": 0.76, "isotope": "45Sc", "quadrupole_coupling_size_MHz": 14.8, "highest_NQR_line_MHz": 2.97}, "Rh1": {"Vzz_1e21_V_per_m2": -4.88, "asymmetry": 0.18}, "Rh2": {"Vzz_1e21_V_per_m2": -4.47, "asymmetry": 0.81}, "Ga1": {"Vzz_1e21_V_per_m2": 4.2, "asymmetry": 0.07, "Vzz_axis": "along c", "isotope": "69Ga", "quadrupole_coupling_size_MHz": 17.4, "highest_NQR_line_MHz": 8.68}, "Ga2": {"Vzz_1e21_V_per_m2": 6.25, "asymmetry": 0.03, "Vzz_axis": "at 81° to its shortest bond (to Ga)", "isotope": "69Ga", "quadrupole_coupling_size_MHz": 25.8, "highest_NQR_line_MHz": 12.9}}}, "ground_state": {"method": "r²SCAN", "program": "dft", "energy_above_hull_meV_per_atom": 45, "magnetic_order": "none"}, "notes_on_the_results": {"notes": ["By Löwdin's projections, Ga1's p orbital along the axis of Vzz holds 0.72 electrons, and the two across it 0.81 each on average; Ga2's p orbital along the axis of Vzz holds 0.72 electrons, and the two across it 0.82 each on average. These counts move charge from anions to cations, so they compare only between sites with like neighbours, and to about 0.03 electron. In our tests an imbalance of under 0.2 electron followed the gradient poorly.", "At Y, Sc, Rh1 and Rh2, a coarser mesh of k-points may change the gradient by up to a quarter, or by 0.04 × 10²¹ V/m² where it is small.", "Where the asymmetry is near 1, Vzz's sign and axis say little."]}, "run_times": {"this_property": ["r²SCAN single point with electric field gradients, 2 runs (8 atoms): 20 s (1,350 k-points) and 46 s (3,000 k-points) on 16 vCPUs (AMD EPYC).", "r²SCAN single point (8 atoms, 600 k-points): 49 s on 4 vCPUs (AMD EPYC).", "Together these used 21 vCPU-minutes."]}}